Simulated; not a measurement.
{"formula": "Ca2CrF8", "space_group": "P-1", "property": "lattice thermal conductivity", "of": {"temperature_K": 300}, "method": {"name": "harmonic phonons by finite displacements in r²SCAN+U", "program": "Our DFT code for the forces and phonopy 4.13 for the interpolation, with our own scripts for the force constants and sums", "known_error": "In our tests of r²SCAN, 11 of 136 crystals with a measured structure had an imaginary mode, and in 7 crystals whose lowest mode was at 20i to 73i cm⁻¹, VASP's lay within 9 cm⁻¹ of it."}, "notes": ["Wavevectors q are in the reciprocal axes of the conventional cell.", "The remaining notes are on the crystal's structure and ground state.", "The crystal's structure is within 0.1 Å of space group C2/m.", "In our tests on five chlorides and bromides, the gap in r²SCAN with a U was up to 1.5 eV too narrow. We have tested no fluoride, whose gap may be several eV too narrow.", "r²SCAN+U can choose the wrong magnetic order, or give one to a crystal that really has none.", "With a U, an order of the d orbitals can distort a crystal far more than it really does."], "caution": "Some of these results are doubtful; see the notes after them.", "structure": {"cell": {"a": 4.484, "b": 5.907, "c": 5.937, "alpha": 74.55, "beta": 74.68, "gamma": 73.93}, "sites": [["Ca", "2i", 0.3591, 0.336, 0.3458], ["Cr", "1a", 0, 0, 0], ["F", "2i", 0.1909, 0.5879, 0.5977], ["F", "2i", 0.2347, 0.1214, 0.1144], ["F", "2i", 0.257, 0.6982, 0.0554], ["F", "2i", 0.2585, 0.0472, 0.6924]], "relaxed_in": "r²SCAN+U (U = 1 eV on Cr)", "starting_structure": "a guess, made by putting other elements into another crystal's structure, and relaxing or resizing it with learned potentials"}, "values": {"conductivity_W_per_m_K": null}, "ground_state": {"method": "r²SCAN+U", "program": "our DFT code", "energy_above_hull_meV_per_atom": 0, "magnetic_order": "ferromagnetic", "kind_of_order_is_decided_in_this_method": false}, "notes_on_the_results": {"notes": ["No conductivity was calculated, since the Boltzmann equation needs every phonon to be real.", "There are imaginary modes at 1 of the 8 wavevectors that were calculated. The lowest calculated mode is 32i cm⁻¹ at q = (1/2, 0, 0). It has 100% of its kinetic energy on F. F moves furthest. So the crystal would distort at 0 K, unless zero-point motion prevents it. Heat can make such a structure stable, which harmonic phonons can't show.", "Its d or f orbitals are ordered, and how its modes split depends on which of their states the search found.", "The remaining notes are on the crystal's structure and ground state.", "The crystal's relaxation began in space group C2/m with 11 atoms in the primitive cell, and didn't keep that symmetry.", "The magnetic order is undecided, since the lowest states are too close to rank with confidence."]}, "run_times": {"this_property": ["Our DFT code, r²SCAN+U single point, 163 runs (spin-polarised): from 12 s (11 atoms, 192 k-points) to 3.6 min (22 atoms, 96 k-points) on 16 vCPUs, summing to 2.2 h.", "Our DFT code, PBEsol+U single point, 4 runs (11 atoms, spin-polarised): from 9 s to 16 s (both of those: 45 k-points, light settings) on 4 vCPUs (Intel Xeon), summing to 51 s.", "Our DFT code, PBEsol+U single point (11 atoms, 360 k-points, spin-polarised): 16 s on 16 vCPUs (AMD EPYC).", "Our DFT code, PBEsol+U search for the lowest filling of the orbitals, 2 runs (11 atoms, 18 k-points, spin-polarised, light settings): 6 to 48 s each on 4 vCPUs (Intel Xeon).", "Our DFT code, PBEsol+U relaxation, 3 runs (11 atoms, spin-polarised): from 8 s (140 k-points, 2 steps) to 28 s (294 k-points, 2 steps) on 16 vCPUs, summing to 45 s.", "Our DFT code, PBEsol+U single point with band energies, 2 runs (11 atoms, 294 k-points, spin-polarised): 11 s (bands at 467 k-points) and 19 s (bands at 16 k-points) on 16 vCPUs.", "Our DFT code, PBEsol+U DFPT permittivity and Born charges with their ground state (11 atoms, 175 k-points, further k-points of its own for the field's response, spin-polarised): 72 s on 16 vCPUs (Intel Xeon).", "phonopy, phonon spectrum and thermal properties from given force constants (11 atoms): 5 s on 4 vCPUs (AMD EPYC).", "phonopy, phonon density of states from given force constants (11 atoms): 3 s on 4 vCPUs (AMD EPYC).", "Together these used 36 vCPU-hours."]}}